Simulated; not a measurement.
{"formula": "Cr5Co6Ru", "space_group": "Cmmm", "property": "orbital make-up of the electronic states", "method": {"name": "r²SCAN, with Löwdin's projections of the states", "program": "our DFT code", "known_error": "In our tests on 61 crystals, our DFT code and VASP agreed within 0.05 eV on a centre and 1 point on a share nine times in ten, but another choice of orbitals often changes a share by 10 to 60% of itself, and typically moves a centre by 0.1 eV, or by 0.3 for an early metal's d and 0.7 for a metal's p."}, "notes": ["Our DFT code projects the states on free atoms' orbitals, made orthogonal by Löwdin's method, and our own script averages over energy, so counts and shares are approximate.", "A shell's centre is the mean energy of the middle 80% of its filled states, over all its element's atoms, and its marks are the means around their 10% and 90% points. Its count includes its share of the bonds, so a formally empty shell has one too.", "Energies are from the Fermi level, and states are counted down to −12 eV, or −17 for Cr 3d. A shell may have gaps between its marks, so its centre is a mean and needn't be a level. Weight in a distant band can pull a mark far out, and the centre too.", "Densities of states are of both spins, and are converged to about 5%, except beside narrow peaks and in dips. Those at the Fermi level are averaged over about 0.1 eV, so beside a steep edge they take in its tail.", "The rest of the states lies in shells that aren't named, such as most elements' outer s, or in no orbital, as between the atoms. Most metals' empty p shells aren't projected on, so their neighbours' counts and shares take in part of that weight.", "The remaining notes are on the crystal's structure and ground state.", "r²SCAN puts the magnetic metals Cr, Fe and Co too low in energy beside many of their compounds, so one that has been made can seem unstable, most of all where that element is among its competing phases.", "r²SCAN can give a metal moments that are too large, or that the real one lacks, and can choose the wrong order."], "caution": "The crystal's structure or ground state is in some doubt; see the notes after the results.", "structure": {"cell": {"a": 4.048, "b": 12.141, "c": 5.721}, "sites": [["Cr", "2a", 0, 0, 0], ["Cr", "4i", 0, 0.3323, 0], ["Cr", "4j", 0, 0.3306, 0.5], ["Co", "4l", 0, 0.5, 0.2483], ["Co", "8n", 0, 0.1666, 0.2477], ["Ru", "2d", 0, 0, 0.5]], "relaxed_in": "r²SCAN", "starting_structure": "a calculated one from the Alexandria database"}, "values": {"filled_shells": {"Cr 3d": {"electrons_per_atom": 5.2, "centre_eV": -2.08, "lower_mark_eV": -4.5, "upper_mark_eV": -0.5}, "Co 3d": {"electrons_per_atom": 7.7, "centre_eV": -2.54, "lower_mark_eV": -4.4, "upper_mark_eV": -1.1}, "Ru 4d": {"electrons_per_atom": 7.3, "centre_eV": -3.45, "lower_mark_eV": -5.3, "upper_mark_eV": -1.1}}, "states_at_the_fermi_level_per_eV_per_atom": 0.56, "mean_states_per_eV_per_atom_in_ranges_from_the_fermi_level": {"−1.5 to 0 eV": 1.36, "−0.3 to 0 eV": 0.58, "0 to 0.3 eV": 0.79, "0 to 1.5 eV": 0.85}, "shares_at_the_fermi_level_percent": {"Cr 3d": 59, "Co 3d": 21, "Ru 4d": 8, "the rest": 12}, "states_at_the_fermi_level_per_eV_per_atom_of_its_element": {"Cr 3d": 0.79, "Co 3d": 0.24, "Ru 4d": 0.57}}, "ground_state": {"method": "r²SCAN", "program": "our DFT code", "energy_above_hull_meV_per_atom": 181, "magnetic_order": "ferromagnetic"}, "notes_on_the_results": {"notes": ["Within 1.5 eV of the Fermi level the density of states, per eV and atom and averaged over about 0.1 eV, is highest (2.73) at −1.40 eV. It stays above half of that from −2.28 to −0.93 eV, which reaches beyond those 1.5 eV. Within 1.5 eV of the Fermi level it is lowest (0.51) at +1.30 eV.", "The remaining notes are on the crystal's structure and ground state.", "The crystal's relaxation moved far from the starting structure.", "The crystal's relaxation began in space group P2/m with 12 atoms in the primitive cell, and ended within 0.03 Å of the higher symmetry of space group Cmmm.", "The ground state leaves out spin–orbit coupling, which is strong on Ru, and can change or remove the moments, and with them the order and any gap."]}, "run_times": {"this_property": ["Our DFT code, r²SCAN single point with density of states (12 atoms, 486 k-points, 3,468-point k-mesh for the density of states, spin-polarised): 4.0 min on 16 vCPUs (Intel Xeon)."]}}